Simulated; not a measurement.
{"formula": "SrTiN2", "space_group": "P4/nmm", "property": "point defect", "of": {"defect": "N vacancy", "site": ["N", "2a", 0.75, 0.25, 0]}, "method": {"name": "HSE06 supercell at one k-point, with the atoms held where r²SCAN left them after a search in PBEsol, and corrected for its size", "program": "VASP 6.6.1, with our DFT code for the band gap and the permittivities, and pydefect 0.10.1 for the correction", "known_error": "Seven anion vacancies' levels were 0.5 eV from measured ones on average."}, "notes": ["A shallow level's depth isn't the hybrid's own, since the model takes its mass and permittivity from the study in r²SCAN.", "The remaining notes are on the crystal's structure and ground state.", "The gap in r²SCAN is typically 20 to 30% too narrow, by our tests."], "caution": "Some of these results are doubtful; see the notes after them.", "structure": {"origin_choice": 2, "cell": {"a": 3.879, "c": 7.706}, "sites": [["Sr", "2c", 0.25, 0.25, 0.3382], ["Ti", "2c", 0.25, 0.25, 0.9133], ["N", "2a", 0.75, 0.25, 0], ["N", "2c", 0.25, 0.25, 0.6765]], "relaxed_in": "r²SCAN", "starting_structure": "a calculated one from the Materials Project"}, "values": {"host_band_gap_eV": 1.96, "stable_charges": [3, 2, 1, 0], "transition_levels": [{"charges": "+3/+2", "above_valence_band_eV": 0.57, "below_conduction_band_eV": 1.39}, {"charges": "+2/+1", "above_valence_band_eV": 1.0, "below_conduction_band_eV": 0.96}, {"charges": "+1/0", "above_valence_band_eV": 1.96, "below_conduction_band_eV": 0.0, "kind": "shallow donor"}]}, "ground_state": {"method": "r²SCAN", "program": "our DFT code", "energy_above_hull_meV_per_atom": 0, "magnetic_order": "none"}, "notes_on_the_results": {"notes": ["Charges from +3 to −1 were calculated, in a supercell of 64 atoms whose images lie 10.9 Å apart. There, at one mean-value k-point, away from Γ, VASP relaxed ten defect structures with PBEsol, and then, with r²SCAN, the best at each charge that the defect held. A relaxation stops, often at its first step in the second functional, once it is predicted to gain under 4 meV more in the first or 8 meV in the second, and that gain is counted. One that runs out of steps may have up to 50 meV left. The size correction (after Kumagai and Oba) uses a static permittivity of 19 to 28 by axis. Of two sites it is on the one that is lowest at a charge of +3, by 0.68 eV in PBEsol. Its other charges were started only there, and on another site its levels may differ.", "VASP then ran HSE06 on four of the defect's structures and on the perfect cell, with the atoms held. Those are the states that were stable in r²SCAN or might become so, and the hybrid hasn't tested any other charge. The valence-band top is the perfect cell's highest level, moved by r²SCAN's step from its k-point to the true top, and the gap of 2.0 eV is HSE06's by our DFT code.", "As the Fermi level rises through the gap, the defect's charge goes from +3 to +2, then +1, then 0. (+3/+2) lies 0.57 eV above the valence-band top and 1.39 eV below the conduction-band bottom. (+2/+1) lies 1.00 eV above the valence-band top and 0.96 eV below the conduction-band bottom. (+1/0) is shallow: no deeper state of its electron was found, and a hydrogen-like model with a calculated band mass of 0.32 free-electron masses binds it by under 0.01 eV. No negative state was found to be stable in the gap.", "Counting from the valence-band top, the study from r²SCAN's energies, in the same gap, has (+3/+2) at 0.55 eV; (+2/+1) at 1.00 eV; (+1/0) shallow, under 0.01 eV from the conduction-band bottom by a hydrogen-like model.", "At a charge of +3, its 4 nearest Ti (at first 2.05 Å away) move about 0.2 Å outwards. At a charge of +2, with one unpaired electron and 71% of the atoms' spin on four Ti, its 4 nearest Ti (at first 2.05 Å away) move about 0.15 Å outwards. At a charge of +1, its 4 nearest Ti (at first 2.05 Å away) move about 0.1 Å outwards.", "No search was made for a distortion that traps its electron on the host's atoms, and one so light is taken to stay free."]}, "run_times": {"this_property": ["Our DFT code, r²SCAN single point (8 atoms, 72 k-points): 4 s on 4 vCPUs (AMD EPYC).", "Our DFT code, HSE06 single point with band energies (8 atoms, 128 k-points, bands at 4 k-points): 36 s on 16 vCPUs (Intel Xeon).", "Our DFT code, r²SCAN single point with band energies (8 atoms, 216 k-points, bands at 4 k-points): 6 s on 4 vCPUs (Intel Xeon 6975P-C).", "Our DFT code, r²SCAN DFPT Γ-point phonons, permittivity and Born charges with their ground state (8 atoms, 192 k-points, further k-points of its own for the field's response): 53 s on 4 vCPUs (Intel Xeon 6975P-C).", "pydefect, finite-size charge corrections, 15 runs: 2 to 3 s each on 4 vCPUs, summing to 38 s.", "Its runs, timed or not, include those on the perfect crystal, and the semilocal search for the defect's structures."]}}